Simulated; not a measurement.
{"formula": "MgNbNi2", "space_group": "Fm-3m", "property": "magnetic ground state among collinear orders", "method": {"name": "r²SCAN", "program": "dft", "known_error": "On metals of V to Ni other than oxides and halides in our tests, it told rightly whether a magnet has a net moment or is an antiferromagnet in 82 of 96, made strong magnets' net moments 14% too large on average, and gave moments to 13 of 22 that have no magnetic order. Its competing phases and elements may have used any of our builds. Put on one zero, their energies agreed within 0.13 meV per atom in nine of ten, but about one magnetic run in fifty ended in another state."}, "notes": ["The moments are spins alone, and a site's is that within a sphere whose radius is about 0.4 of its atom's shortest bond.", "The polarisation is averaged over about 0.1 eV.", "Moments that are too large can reverse the polarisation's sign, as they do in iron.", "In our tests r²SCAN made most magnetic metals' net moments too large, a few by over half. A weak moment can be several times too large, and even a large one may not be real."], "caution": "Some of these results are doubtful; see the notes after them.", "values": {"magnetic_order": "ferromagnetic", "kind_of_order_is_decided_in_this_method": false, "net_moment_μB_per_formula_unit": 0.4, "magnetisation_T": 0.084, "site_moments_μB": {"Nb": 0.09, "Ni": 0.14}, "spin_polarisation_at_fermi_level_percent": 0, "list_of_orders": [{"order": "parallel spins", "energy_meV_per_magnetic_atom": 0}, {"order": "no moments", "energy_meV_per_magnetic_atom": 1.6}]}, "structure": {"cell": {"a": 6.055}, "sites": [["Mg", "4a", 0, 0, 0], ["Nb", "4b", 0.5, 0.5, 0.5], ["Ni", "8c", 0.25, 0.25, 0.25]], "relaxed_in": "r²SCAN", "starting_structure": "a calculated one from the Alexandria database"}, "ground_state": {"method": "r²SCAN", "program": "dft", "energy_above_hull_meV_per_atom": 84}, "notes_on_the_results": {"notes": ["By their coarse meshes of k-points, the list's energies can be several meV off.", "The magnetic order is undecided, since the lowest states are too close to rank with confidence. One of them has no moments, and the values are for another. DFT often gives a metal weak moments that the real one lacks, so this one's may not be real.", "No state is clearly lower than this one, of those found from seven collinear starts. The list's distances and energies, per Nb or Ni atom, are from rougher runs with fewer k-points, on the structure relaxed from parallel spins. With the two compared states relaxed and with the full k-points, the best other state lies 0.5 meV per Nb or Ni atom higher. One rougher run, whose opposed spins are slight within the atomic spheres, ended 1.3 meV per Nb or Ni atom above parallel spins, and isn't counted among the other states."]}}